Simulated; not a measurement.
{"formula": "PtSnTe", "space_group": "Pca2_1", "property": "a calculation that gave no result", "of": {"calculation": "the study of a defect in DD-RSH-CAM", "settings": {"put": "vacancy", "on": "Sn"}}, "method": {"name": "the study of a defect in DD-RSH-CAM, for the crystal as relaxed in r²SCAN", "program": "dft"}, "caution": "The crystal's structure or ground state is in some doubt; see the notes after the results.", "structure": {"cell": {"a": 6.542, "b": 6.567, "c": 6.528}, "sites": [["Pt", "4a", 0.0043, 0.2452, 0], ["Sn", "4a", 0.1286, 0.1189, 0.37], ["Te", "4a", 0.1247, 0.6287, 0.1229]], "relaxed_in": "r²SCAN", "starting_structure": "a calculated one from the Materials Cloud three-dimensional crystals database, as copied in the data set Massive Atomic Diversity"}, "ground_state": {"method": "r²SCAN", "program": "dft", "energy_above_hull_meV_per_atom": 0, "magnetic_order": "none"}, "notes_on_the_results": {"notes": ["In r²SCAN the crystal has almost no gap, so it has no permittivity from which to take a share of exact exchange.", "The remaining notes are on the crystal's structure and ground state.", "Without spin–orbit coupling, a narrow gap in r²SCAN of a compound of Sb, Te, Hg or Tl can be too wide as well as too narrow."]}}